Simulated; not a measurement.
{"formula": "KNa2PO2S2", "space_group": "C2", "property": "spin–orbit splittings at the band edges", "method": {"name": "r²SCAN with spin–orbit coupling", "program": "dft", "known_error": "In our tests on 11 semiconductors with no atom heavier than tellurium, r²SCAN's split-off energies were typically 5% under the measured ones (in Carrier and Wei, arXiv:cond-mat/0403409), while its gaps are usually too narrow, and its spin splittings have had only one test against measurement (Sakano et al., arXiv:1205.3005)."}, "notes": ["The bands, and so the gap, were made self-consistent with spin–orbit coupling, with no atom moved.", "Coordinates of k are in the reciprocal axes of the conventional cell.", "The remaining notes are on the crystal's structure and ground state.", "The gap in r²SCAN is typically 20 to 30% too narrow, by our tests."], "structure": {"cell": {"a": 9.637, "b": 6.057, "c": 6.29, "beta": 121.14}, "sites": [["K", "2a", 0, 0, 0], ["Na", "4c", 0.2405, 0.5529, 0.303], ["P", "2b", 0, 0.6183, 0.5], ["O", "4c", 0.1202, 0.7593, 0.4689], ["S", "4c", 0.1185, 0.4135, 0.8062]], "relaxed_in": "r²SCAN", "starting_structure": "a calculated one from the Open Quantum Materials Database"}, "values": {"r²SCAN_gap_without_the_coupling_eV": 4.03, "r²SCAN_gap_with_the_coupling_eV": 4.03, "valence_top_at": "zone-boundary point k = (1, 0, 0)", "conduction_bottom_at": "Γ", "valence_spin_splitting_meV": 0, "valence_spin_splitting_coefficient_α_eV_Å": "under 0.05", "conduction_spin_splitting_meV": 0, "conduction_spin_splitting_coefficient_α_eV_Å": "under 0.05"}, "ground_state": {"method": "r²SCAN", "program": "dft", "energy_above_hull_meV_per_atom": 35, "magnetic_order": "none"}, "notes_on_the_results": {"notes": ["Without the coupling, neither edge is a threefold level that lies clear of the other bands, so no split-off energy is given.", "Spins at the valence edge: the band's two branches lie within 1 meV of each other. Near the zone-boundary point k = (1, 0, 0) they have no splitting that is linear in k, or one with a coefficient under 0.05 eV Å. The fit gives about 0.040, which is too small to be resolved here.", "Spins at the conduction edge: the band's two branches lie within 1 meV of each other. Near Γ they have no splitting that is linear in k, or one with a coefficient under 0.05 eV Å. The fit gives about 0.006, which is too small to be resolved here."]}, "run_times": {"this_property": ["r²SCAN+SOC single point with band energies (8 atoms, 60 k-points, with a search for the band edges over many further k-points): 11 s on 16 vCPUs (AMD EPYC)."]}}